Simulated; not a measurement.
{"formula": "SrLaMg2", "space_group": "P4/mmm", "property": "relaxed structure and formation energy", "method": {"name": "r²SCAN", "program": "dft", "known_error": "On alloys and other crystals with few anions or none in our tests, it missed measured formation enthalpies by 0.05 eV per atom and volumes by 1.5% on average. Its competing phases and elements may have used any of our builds. Put on one zero, their energies agreed within 0.13 meV per atom in nine of ten, but about one magnetic run in fifty ended in another state."}, "notes": ["A learned potential took the relaxation's first steps, and DFT finished it. No distortion of lower symmetry was looked for, except any that an order of spins or orbitals brings, so the crystal may be unstable against one.", "The hull is built from a list of measured and predicted phases of these elements, in the same method. Most of those were relaxed by a learned potential and then loosely by DFT, which in a few left the potential's cell as it was.", "The states at the Fermi level are averaged over about 0.1 eV.", "The formation energy is relative to fcc Sr (ferromagnetic in r²SCAN, unlike the real metal; the moments lower that metal by about 8 meV per Sr atom), double hcp La and hcp Mg."], "caution": "Some of these results are doubtful; see the notes after them.", "values": {"formation_energy_eV_per_atom": -0.069, "energy_above_hull_meV_per_atom": 43, "cohesive_energy_eV_per_atom": 2.36, "band_gap_eV": 0.0, "states_at_fermi_level_per_eV_per_atom": 0.67, "unenhanced_sommerfeld_coefficient_mJ_per_K2_per_mol_of_atoms": 1.59, "density_g_per_cm3": 3.36, "volume_Å3_per_atom": 34.04, "magnetic_order": "antiferromagnetic", "kind_of_order_is_decided_in_this_method": false, "net_moment_μB_per_formula_unit": 0.0, "dimensions_of_bonding": 3, "is_polar": false, "nearest_neighbours_Å": {"La–Mg": 3.54, "Sr–Mg": 3.54}, "neighbours": {"Sr": "8 Mg at 3.54 Å, 2 Sr at 4.06 Å and 4 La at 4.10 Å", "La": "8 Mg at 3.54 Å, 2 La at 4.06 Å and 4 Sr at 4.10 Å", "Mg": "4 Sr at 3.54 Å and 4 La at 3.54 Å"}, "lowest_mixture_of_other_formulas": [{"formula": "LaMg2", "space_group": "Fd-3m", "share_of_atoms": 0.75, "formation_energy_eV_per_atom": -0.15, "structure_is_from": "the Materials Project"}, {"formula": "Sr", "share_of_atoms": 0.25}], "energy_above_that_mixture_meV_per_atom": 43}, "structure": {"cell": {"a": 5.794, "c": 4.056}, "sites": [["Sr", "1a", 0, 0, 0], ["La", "1c", 0.5, 0.5, 0], ["Mg", "2e", 0, 0.5, 0.5]], "relaxed_in": "r²SCAN", "before_relaxation": {"source": "a calculated one from the Alexandria database", "space_group": "P4/mmm", "cell": {"a": 5.78, "c": 4.031}, "sites": [["Sr", "1a", 0, 0, 0], ["La", "1c", 0.5, 0.5, 0], ["Mg", "2e", 0, 0.5, 0.5]]}}, "notes_on_the_results": {"notes": ["Another structure of this formula, one from Alexandria in space group P4/mmm too but with its atoms arranged differently, lies 7 meV per atom below the crystal. That structure has a formation energy of −0.077 eV per atom and 34.3 Å³ per atom, and is listed with 4 atoms in its primitive cell. On its own mesh of k-points, that structure's gap is zero in r²SCAN.", "The magnetic order is undecided, since the lowest states are too close to rank with confidence. Only some starts reach its moments, and DFT often gives such a metal moments that the real one lacks, so this one's may not be real."]}, "run_times": {"relaxation_and_ground_state": ["The learned potential PET-MAD, first guess at the structure, which DFT may not use (4 atoms): 10 s on 4 vCPUs (AMD EPYC).", "r²SCAN single point, 12 runs: from 5 s (4 atoms, 72 k-points, spin-polarised) to 34 s (8 atoms, 126 k-points, spin-polarised, light settings) on 4 vCPUs, summing to 2.2 min.", "r²SCAN single point (8 atoms, 768 k-points, spin-polarised): 20 s on 16 vCPUs (AMD EPYC).", "r²SCAN relaxation, 2 runs (4 atoms, 300 k-points, spin-polarised, 4 steps): 14 to 49 s each on 4 vCPUs.", "r²SCAN relaxation, 2 runs (4 atoms, 5 steps): 20 s (1,536 k-points) and 24 s (1,568 k-points) on 16 vCPUs (Intel Xeon).", "r²SCAN single point with band energies (8 atoms, 768 k-points, bands at 84 k-points, spin-polarised): 21 s on 16 vCPUs (AMD EPYC).", "Together these used 37 vCPU-minutes."]}}